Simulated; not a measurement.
{"formula": "Y4Si2O7S3", "space_group": "I4_1/amd", "property": "elastic stiffness", "method": {"name": "r²SCAN, from the stresses under small strains with the atoms relaxed, at 0 K", "program": "dft", "known_error": "In our tests of r²SCAN on semiconductors and insulators without moments, the bulk modulus was typically 6% from the measured one (167 crystals), and the shear modulus 4%, mostly too high (57)."}, "notes": ["The remaining notes are on the crystal's structure and ground state.", "The gap in r²SCAN is typically 20 to 30% too narrow, by our tests."], "caution": "Some of these results are doubtful; see the notes after them.", "values": {"bulk_modulus_GPa": null, "shear_modulus_GPa": null, "young_modulus_GPa": null, "poisson_ratio": null, "elastically_stable": null, "elastic_constants_GPa": null, "density_g_per_cm3": 4.43}, "measured": ["Measured on Y4S3(Si2O7) (phase not stated): density 4.451 g/cm³ (100 K, X-ray density)."], "structure": {"origin_choice": 2, "cell": {"a": 11.674, "c": 13.638}, "sites": [["Y", "16g", 0.1718, 0.4218, 0.875], ["Y", "16h", 0, 0.0136, 0.3409], ["Si", "16h", 0, 0.1249, 0.0961], ["O", "8e", 0, 0.25, 0.1482], ["O", "16h", 0, 0.0178, 0.1738], ["O", "32i", 0.1224, 0.1089, 0.0415], ["S", "4a", 0, 0.75, 0.125], ["S", "4b", 0, 0.25, 0.375], ["S", "16f", 0.3535, 0, 0]], "relaxed_in": "r²SCAN", "starting_structure": "a measured one from the Crystallography Open Database"}, "ground_state": {"method": "r²SCAN", "program": "dft", "energy_above_hull_meV_per_atom": 0, "magnetic_order": "none"}, "notes_on_the_results": {"notes": ["A strain of about 1% moves atoms by up to 0.25 Å, too far for the stresses to be taken as linear in it, so there are no reliable elastic constants. The crystal is very soft along that motion, or unstable. Atoms of the site O1, counting that element's sites in the structure's order, move furthest, one of them roughly along a, under the strain ε₂ = +1%, ε₅ = −1.5% (x along a and y in the plane of a and b).", "A linear fit to the stresses all the same gives, in GPa, C₁₁ = 220, C₁₂ = 82.1, C₁₃ = 78.1, C₃₃ = 238, C₄₄ = 38.0, C₆₆ = 66.2 (atoms relaxed under strains of about 1%, x along a and y in the plane of a and b). Hill's mean of those gives a bulk modulus of 128 GPa and a shear modulus of 55.1 GPa. These numbers may be far off, and don't count as results."]}, "run_times": {"this_property": ["r²SCAN relaxation in a fixed cell for the elastic constants (64 atoms, 3×3×3 k-mesh, 7 steps): 42 s on 16 vCPUs (AMD EPYC 9R45).", "r²SCAN relaxation in a fixed cell for the elastic constants (64 atoms, 3×3×3 k-mesh, 7 steps): 6 s on one H100 GPU.", "r²SCAN relaxation in a fixed cell for the elastic constants, 2 runs (64 atoms, 3×3×3 k-mesh, 6 steps): 1.9 to 6.5 min each on 4 vCPUs.", "Together these used 45 vCPU-minutes and 6 s of an H100."]}}